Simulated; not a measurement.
{"formula": "Tl3IClF", "space_group": "P2_1/m", "property": "relaxed structure and formation energy", "method": {"name": "r²SCAN+rVV10", "program": "our DFT code"}, "notes": ["The values with spin–orbit coupling rest on a further run, with no atom moved. All the others leave it out. In our tests on six compounds, our DFT code and VASP differed by 0.01 eV per atom on average in the coupling's effect on the formation energy.", "The hull is built from a list of measured and predicted phases of these elements, in the same method. Most of those were relaxed by a learned potential and then loosely by DFT, which in a few left the potential's cell as it was.", "Without spin–orbit coupling, which lowers free atoms of Tl, Pb, Bi and Po, the cohesive energy is too high.", "A label such as Tl1 counts that element's sites, in the structure's order.", "Our list of phases has no other structure of this formula, so none was compared.", "Without spin–orbit coupling, the gap in r²SCAN+rVV10 of a halide of Tl or Pb is typically about 10% too narrow.", "With spin–orbit coupling a gap in r²SCAN+rVV10 is usually too narrow, so it needn't be nearer the real one than the gap without."], "structure": {"cell": {"a": 8.172, "b": 4.75, "c": 9.623, "beta": 106.1}, "sites": [["Tl", "2e", -0.0334, 0.25, 0.2844], ["Tl", "2e", 0.3047, 0.25, 0.9418], ["Tl", "2e", 0.5289, 0.25, 0.3714], ["I", "2e", 0.7729, 0.25, 0.807], ["Cl", "2e", 0.2051, 0.25, 0.578], ["F", "2e", 0.5824, 0.25, 0.1318]], "relaxed_in": "r²SCAN+rVV10", "before_relaxation": {"source": "a calculated one from the Alexandria database", "space_group": "P2_1/m", "cell": {"a": 8.99, "b": 4.68, "c": 10.255, "beta": 106.27}, "sites": [["Tl", "2e", 0.0032, 0.25, 0.3052], ["Tl", "2e", 0.3085, 0.25, 0.9529], ["Tl", "2e", 0.5481, 0.25, 0.3566], ["I", "2e", 0.7581, 0.25, 0.7861], ["Cl", "2e", 0.1981, 0.25, 0.5928], ["F", "2e", 0.5763, 0.25, 0.1203]]}}, "values": {"formation_energy_eV_per_atom": -1.266, "energy_above_hull_meV_per_atom": 10, "cohesive_energy_eV_per_atom": 3.05, "band_gap_eV": 2.89, "gap_is_direct": false, "least_direct_gap_eV": 3.0, "density_g_per_cm3": 7.35, "volume_Å3_per_atom": 29.91, "magnetic_order": "none", "formation_energy_with_spin_orbit_eV_per_atom": -1.18, "band_gap_with_spin_orbit_eV": 2.66, "least_direct_gap_with_spin_orbit_eV": 2.73, "dimensions_of_bonding": 3, "is_polar": false, "nearest_neighbours_Å": {"Tl–F": 2.46, "Tl–Cl": 2.95, "Tl–I": 3.46}, "neighbours": {"Tl1": "3 Cl (1 at 2.95 and 2 at 3.22 Å), 2 I at 3.46 Å and 2 Tl at 3.55 Å", "Tl2": "3 F (1 at 2.49 and 2 at 2.71 Å), 1 Cl at 3.37 Å, 2 Tl at 3.55 Å and 2 I at 3.57 Å [1 more I at 4.18 Å]", "Tl3": "1 F at 2.46 Å, 2 Cl at 3.17 Å, 3 I (2 at 3.51 and 1 at 4.11 Å) and 4 Tl (2 at 3.56, 1 at 3.89 and 1 at 4.03 Å) [1 more Cl at 3.72 Å]", "I": "8 Tl (6 at 3.46 to 3.57 and 2 at 4.11 to 4.18 Å)", "Cl": "6 Tl at 2.95 to 3.37 Å", "F": "4 Tl (1 at 2.46, 1 at 2.49 and 2 at 2.71 Å)"}, "lowest_mixture_of_other_formulas": [{"formula": "TlCl", "space_group": "Pm-3m", "share_of_atoms": 0.333, "formation_energy_eV_per_atom": -1.214, "structure_is_from": "the Materials Project"}, {"formula": "TlI", "space_group": "Cmcm", "share_of_atoms": 0.333, "formation_energy_eV_per_atom": -0.724, "structure_is_from": "the Materials Project"}, {"formula": "TlF", "space_group": "Pbcm", "share_of_atoms": 0.333, "formation_energy_eV_per_atom": -1.889, "structure_is_from": "the Materials Project"}], "energy_above_that_mixture_meV_per_atom": 10}, "notes_on_the_results": {"notes": ["DFT reaches this structure both by itself and after a learned potential has taken the relaxation's first steps. No distortion of lower symmetry was looked for, except any that an order of spins or orbitals brings, so the crystal may be unstable against one.", "Through its 2 I and 3 Cl, Tl1 shares edges with 9 Tl, and corners with 9 Tl (Tl–Cl/I–Tl 65 to 154°). Through its 2 I, 1 Cl and 3 F, Tl2 shares a face with 1 Tl, edges with 7 Tl, and corners with 9 Tl (Tl–Cl/I–Tl 65 to 154°). Through its 3 I, 2 Cl and 1 F, Tl3 shares a face with 1 Tl, edges with 10 Tl, and corners with 8 Tl (Tl–Cl/I–Tl 123 to 148°).", "The formation energy is relative to hcp Tl, solid I₂, Cl₂ molecules and F₂ molecules.", "No moments survive from a start with parallel spins.", "The band gap is indirect, from Γ to the zone-boundary point k = (0, 0, 0.5). The least direct gap lies at a point near k = (0.1, 0, 0.45). Here k is in the reciprocal axes of the conventional cell."], "on_the_method": {"known_error": "On compounds with a large volume per atom in our tests, it missed measured formation enthalpies by 0.06 eV per atom and volumes by 1.7% on average. Its competing phases and elements may have used any of our builds. Put on one zero, their energies agreed within 0.13 meV per atom in nine of ten, but about one magnetic run in fifty ended in another state."}}, "run_times": {"relaxation_and_ground_state": ["The learned potential PET-MAD, first guess at the structure, which DFT may not use (12 atoms): 11 s on 4 vCPUs (AMD EPYC).", "Our DFT code, r²SCAN+rVV10 single point, 3 runs (12 atoms): from 13 s (16 k-points) to 48 s (24 k-points, spin-polarised) on 4 vCPUs (Intel Xeon), summing to 95 s.", "Our DFT code, r²SCAN+rVV10 relaxation, 4 runs (12 atoms): from 9 s (32 k-points, 8 steps) to 14 s (120 k-points, 2 steps) on 16 vCPUs (Intel Xeon), summing to 49 s.", "Our DFT code, r²SCAN+rVV10 single point with band energies, 3 runs (12 atoms, 32 k-points): from 5 s (bands at 30 k-points) to 17 s (bands at 85 k-points) on 16 vCPUs (Intel Xeon), summing to 30 s.", "Our DFT code, r²SCAN+rVV10+SOC single point with band energies, 2 runs (12 atoms, 16 k-points): 21 s (bands at 15 k-points) and 21 s (with a search for the band edges over many further k-points) on 16 vCPUs (Intel Xeon).", "Together these used 39 vCPU-minutes."]}}